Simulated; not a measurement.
{"formula": "TiFeAs", "space_group": "P-62m", "property": "phonon spectrum", "method": {"name": "harmonic phonons by finite displacements in r²SCAN", "program": "The DFT code for the forces and phonopy 4.13 for the interpolation, with our own scripts for the force constants and sums", "known_error": "In our tests on crystals that r²SCAN makes magnetic metals, the highest optical frequency at Γ, without any longitudinal shift, was typically 4% from the measured one and at worst 19% (12 crystals), but it gave a stable ferromagnet (hcp Co) a large imaginary mode in two programs."}, "notes": ["The force constants are from frozen waves at 9 distinct wavevectors, on a superlattice that is at least 12 Å across.", "The k-mesh stands for a supercell 44 Å across, and not the 48 or more that we aim at in a metal, to keep within our limits on one calculation's memory and time.", "Its magnetic state has less symmetry than its space group, as has any distortion that comes with it, which can split modes, and where it makes two kinds of one named point, the softer is listed.", "The electrons are smeared by 0.15 eV, which weakens any anomaly that comes from the Fermi surface.", "The sums over the modes are given whether or not the crystal survives to each temperature, and leave out anharmonicity, thermal expansion, the electrons' part and the spins' part.", "The k-points can move a metal's low modes far: in our tests a denser mesh raised one by half in one metal, and made a large imaginary one real in another.", "An instability that the Fermi surface causes between the calculated wavevectors could be missed, as could a weak one to a uniform strain.", "The Debye temperature is that of a Debye spectrum with the same mean frequency, and can lie far from the usual one, which rests on the sound waves.", "The dispersion's lines are in the reciprocal axes of the conventional cell, and run from Γ up to the wave that doubles the primitive cell. A point with * is interpolated, which is least sure for the lowest branches, and can make a real mode imaginary. The moments make some equivalent directions unlike. Each line is only one of those, and its indices don't say which.", "The remaining notes are on the crystal's structure and ground state.", "r²SCAN puts the magnetic metals Cr, Fe and Co too low in energy beside many of their compounds, so one that has been made can seem unstable, most of all where that element is among its competing phases.", "r²SCAN can give a metal moments that are too large, or that the real one lacks, and can choose the wrong order."], "caution": "The crystal's structure or ground state is in some doubt; see the notes after the results.", "values": {"has_imaginary_modes": false, "highest_frequency_cm-1": 339, "optical_frequencies_at_gamma_cm-1": [86, 141, 145, 159, 159, 161, 164, 202, 203, 221, 224, 226, 230, 230, 249, 274, 276, 276, 280, 283, 287, 296, 302, 305], "frequencies_at_zone_boundary_cm-1": {"L": [77, 90, 121, 140, 144, 156, 160, 162, 174, 191, 195, 211, 214, 217, 223, 225, 231, 248, 269, 269, 273, 281, 283, 283, 297, 298, 338], "M": [86, 90, 94, 110, 123, 148, 149, 155, 157, 157, 195, 202, 215, 224, 225, 226, 235, 256, 269, 271, 276, 276, 281, 293, 298, 307, 314], "A": [98, 100, 122, 125, 146, 161, 166, 167, 182, 185, 188, 204, 209, 225, 227, 228, 229, 235, 265, 267, 270, 273, 277, 301, 305, 306, 330]}, "dispersion_cm-1": {"(ζ, 0, 0)": {"ζ = 0": [0, 0, 0, 86, 141, 145, 159, 159, 161, 164, 202, 203, 221, 224, 226, 230, 230, 249, 273, 276, 276, 280, 283, 287, 296, 302, 305], "ζ = 1/4*": [50, 56, 88, 98, 128, 131, 154, 158, 169, 176, 177, 207, 224, 225, 228, 232, 240, 245, 256, 272, 278, 279, 285, 292, 293, 308, 312], "ζ = 1/2": [88, 91, 96, 111, 123, 148, 153, 154, 157, 158, 195, 204, 209, 225, 226, 228, 232, 256, 260, 268, 274, 280, 285, 291, 296, 309, 316]}, "(ζ, ζ, 0)": {"ζ = 0": [0, 0, 0, 86, 141, 145, 159, 159, 161, 164, 202, 203, 221, 224, 226, 230, 230, 249, 273, 276, 276, 280, 283, 287, 296, 302, 305], "ζ = 1/3*": [92, 101, 102, 103, 127, 129, 154, 155, 170, 170, 187, 200, 217, 218, 224, 229, 231, 241, 269, 276, 276, 278, 281, 292, 306, 306, 312], "ζ = 1/2": [88, 91, 96, 111, 123, 148, 153, 154, 157, 158, 195, 204, 209, 225, 226, 228, 232, 256, 260, 268, 274, 280, 285, 291, 296, 309, 316]}, "(0, 0, ζ)": {"ζ = 0": [0, 0, 0, 86, 141, 145, 159, 159, 161, 164, 202, 203, 221, 224, 226, 230, 230, 249, 273, 276, 276, 280, 283, 287, 296, 302, 305], "ζ = 1/4": [86, 86, 112, 123, 124, 153, 154, 155, 168, 178, 183, 206, 213, 219, 220, 229, 231, 240, 275, 279, 282, 283, 286, 286, 299, 301, 314], "ζ = 1/2": [98, 100, 122, 125, 146, 161, 166, 167, 182, 185, 188, 204, 209, 225, 227, 228, 229, 235, 265, 267, 270, 273, 277, 301, 305, 306, 330]}}, "density_of_states": {"bin_width_cm-1": 20, "percent_of_modes": [0, 0, 1, 1, 6, 5, 7, 8, 6, 7, 9, 14, 6, 12, 11, 6, 2]}, "mean_frequency_cm-1": 211, "mean_frequency_by_element_cm-1": {"Ti": 222, "Fe": 201, "As": 209}, "debye_temperature_of_the_mean_frequency_K": 404, "widest_gap_cm-1": 0, "zero_point_energy_meV_per_atom": 39.2, "vibrational_free_energy_meV_per_atom": {"50 K": 39, "100 K": 37, "200 K": 23, "298 K": 0, "600 K": -114, "1000 K": -325}, "vibrational_entropy_J_per_K_mol_atoms": {"50 K": 1.5, "100 K": 7.0, "200 K": 18.7, "298 K": 27.3, "600 K": 43.9, "1000 K": 56.5}, "isochoric_heat_capacity_J_per_K_mol_atoms": {"50 K": 4.0, "100 K": 12.6, "200 K": 20.4, "298 K": 22.7, "600 K": 24.4, "1000 K": 24.7}, "isochoric_specific_heat_at_298_K_J_per_g_K": 0.382, "mean_on_site_force_constant_N_per_m": {"Ti": 148, "Fe": 149, "As": 220}, "rms_displacement_along_one_axis_at_298_K_Å": {"Ti": 0.069, "Fe": 0.075, "As": 0.066}, "rms_displacement_along_one_axis_at_0_K_Å": {"Ti": 0.042, "Fe": 0.042, "As": 0.036}, "rms_displacement_by_axis_at_298_K_Å": {"Ti": {"c": 0.07, "perpendicular to c": 0.069}, "Fe": {"c": 0.092, "perpendicular to c": 0.065}, "As": {"c": 0.062, "perpendicular to c": 0.067}}}, "structure": {"cell": {"a": 6.434, "c": 3.492}, "sites": [["Ti", "3f", 0.4066, 0, 0], ["Fe", "3g", 0.7438, 0, 0.5], ["As", "1a", 0, 0, 0], ["As", "2d", "1/3", "2/3", 0.5]], "relaxed_in": "r²SCAN", "starting_structure": "a calculated one from the Materials Project"}, "ground_state": {"method": "r²SCAN", "program": "dft", "energy_above_hull_meV_per_atom": 28, "magnetic_order": "antiferromagnetic"}, "notes_on_the_results": {"notes": ["The zone's boundary is listed only where a wave doubles the cell. The softest mode there has 53% of its kinetic energy on Fe and 40% on As.", "The spectrum has no gap wider than 6 cm⁻¹.", "The forces are those of its calculated antiferromagnetic order at 0 K.", "The remaining notes are on the crystal's structure and ground state.", "A non-collinear magnetic order, of which none was calculated, is likely to be lower.", "In its magnetic order, a distortion shifts atoms by up to 0.02 Å, which is averaged out in the structure that is given."]}, "run_times": {"this_property": ["r²SCAN single point, 111 runs (spin-polarised): from 34 s (18 atoms, 256 k-points) to 9.0 min (72 atoms, 64 k-points) on 16 vCPUs, summing to 6.2 h.", "phonopy, phonon spectrum and thermal properties from given force constants (9 atoms): 1 s on 4 vCPUs (Intel Xeon).", "phonopy, phonon density of states from given force constants (9 atoms): 1 s on 4 vCPUs (Intel Xeon).", "phonopy, phonon dispersion from given force constants (9 atoms): 1 s on 4 vCPUs (Intel Xeon).", "Together these used 99 vCPU-hours."]}}